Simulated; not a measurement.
{"title": "H₂S adding across the Si–N back bond (to *NH) of (*N)₂(*NH)SiF, on β-Si₃N₄(0001) with 6.0 NH₂ and 6.0 NH per nm²", "sort": "addition across a back bond", "process": "chemical etching, by neutral molecules or atoms in a vacuum, with no ions, light or solvent", "equation": "(*N)₂(*NH)SiF + H₂S(g) → (*N)₂SiF(SH)···*NH₂", "notation": "A star marks an atom that is bound to the rest of the solid, a dot a dangling bond, and (g) one molecule or atom in the gas.", "surface": "β-Si₃N₄(0001) with 6.0 NH₂ and 6.0 NH per nm². On the reacting Si atom, F took the place of NH₂.", "molecules": ["H₂S, hydrogen sulfide"], "series": [{"series": "A molecule breaks one of a surface atom's bonds (the proton's relay: none; the surface: β-Si₃N₄(0001) with 6.0 NH₂ and 6.0 NH per nm²; the site: 1; the bond: to *NH (a back bond); the atom's end groups: F; the atom's bonds to the solid: 3)", "what_changes": "the etchant", "here": "H₂S"}, {"series": "A molecule breaks one of a surface atom's bonds (the etchant: H₂S; the proton's relay: none; the atom's end groups: F; the atom's bonds to the solid: 3; the kind of bond: one to the solid)", "what_changes": "the surface and its site", "here": "β-Si₃N₄(0001) with 6.0 NH₂ and 6.0 NH per nm²; site 1; (*N)₂(*NH)SiF; bond to *NH (a back bond)"}, {"series": "A molecule breaks one of a surface atom's bonds (the etchant: H₂S; the proton's relay: none; the surface: β-Si₃N₄(0001) with 6.0 NH₂ and 6.0 NH per nm²; the site: 1; the atom's end groups at first: F; the kind of bond: one to the solid; the earlier steps' gas: HF)", "what_changes": "the number of earlier steps on that atom", "here": "0, (*N)₂(*NH)SiF, bond to *NH (a back bond)"}], "method": {"slab": "The slab was cut from the bulk crystal, with five atomic planes. Its lowest layers are held at the bulk's places, and their cut bonds are capped with H. Its top was annealed with the learned potential PET-MAD-S 1.6, and r²SCAN+rVV10 then chose among several forms. For this record DFT relaxed all but the 60 held atoms of the slab's 157 (Si₄₅N₆₈H₄₃F), in a periodic cell of 13.16 by 13.16 Å at 120° (1.50 nm²) that is 25 Å high. The cell's sides and the held atoms' places were set beforehand, with our DFT code, another plane-wave PAW code.", "dft": "Plane-wave PAW DFT in VASP 6.6.1, with a cutoff of 500 eV, the Γ point alone, Gaussian smearing of 0.01 eV and a dipole correction. Each gas is one molecule in a box, at the same cutoff. The PAW datasets are VASP's F_GW_new, H_GW, N_GW_new, S_h and Si, whose projectors are applied in real space on slabs. Structures were converged on r²SCAN+rVV10's own forces, to 0.03 eV/Å unless a doubt says otherwise, by our optimiser, in which a learned potential only chooses the next point. Each energy is then a single point from a fresh start, with its total moment held at a whole number. Where a closed shell on a slab had orbitals that polarise easily, or a narrow gap, a start with opposed moments was tried too, and a triplet if that won, if the gap was narrow or, in r²SCAN+rVV10, if one atom had filled and empty levels close together. A molecule with a small gap was tried at other total moments. Other methods began from r²SCAN+rVV10's moments, and on a slab kept an open shell's total. The lowest state is given, and that search can miss a lower one. The values in HSE06-D3(BJ), rev-vdW-DF2 and RPBE are such single points on r²SCAN+rVV10's structures, and not those methods' own minima or saddles. RPBE has no dispersion term, so can put a state that dispersion binds, as it does a large adsorbed molecule, far too high. Short launches in RPBE start each run, seed its spins, and print the charges of r²SCAN+rVV10's orbitals, which they then hold still. Their energies and forces, of which VASP can warn, aren't used. HSE06's exact exchange is on VASP's coarser grid (PRECFOCK = Fast), which by an estimate puts about 1% of such cases off by 0.02 to 0.05 eV, or over 10% of a small value.", "search": "Paths were searched with the potential PET-MAD (PET-MAD-S 1.6, learned from r²SCAN without spin), with D3(BJ) added. From 1 choice of reacting atoms it relaxed 152 poses with the bonds half made, tried to climb from 2 of them to saddles, and drove the bonds from 16 other starts, and found 17 paths, repeats included. 3 of the lowest paths were then tried in DFT. The record gives one that runs downhill from the gas if there is one, and otherwise the lowest, preferring those without side reactions. Each saddle has a negative curvature in DFT, and was followed down on both sides. A lower path, or another reaction altogether, may exist. Any barrier between the gas and the path's start wasn't searched for in DFT. Beside those counts, a second search from 22 new starts, with another learned potential, offered DFT two further paths. The path that is given came from it. The lowest product was also sought by a second search, from new starts.", "clusters": "A value “on a cluster” is the slab's in HSE06-D3(BJ), plus the named method's less HSE06-D3(BJ)'s on H10FN3SSi2, which is cut from each structure around the reacting atoms, with H on its 7 cut bonds. A gas is its own cluster. Those runs are PySCF's, all-electron and scalar-relativistic (X2C), with density fitting and no counterpoise correction. The functionals are in x2c-TZVPPall with added diffuse functions, and the VV10 and rVV10 terms are evaluated on densities that were converged without them. CCSD(T) is on restricted Hartree–Fock orbitals in x2c-TZVPPall, with a frozen core, and without the empty natural orbitals that MP2 and HSE06 hardly fill. MP2 adds those orbitals and the step to x2c-QZVPPall with diffuse functions, without extrapolating. Whatever the cluster leaves out, such as most of a molecule's binding by dispersion, stays the hybrid's. As a test of the cut, the change from r²SCAN+rVV10 to HSE06-D3(BJ) in the barrier differs by 0.02 eV between cluster and slab, or 2% of that value. In six steps of deposition, ωB97M-V's values on a cluster lay a mean 0.07 eV (6%) from its values on the whole slab in our DFT code, mostly binding more, and 0.19 eV (25%) for one adsorption.", "zero_point_terms": "They are harmonic, from the vibrations of 10 atoms at and around the reacting bonds, with all the others held. DFT's are from central differences of 0.03 Å, which soften the turning of an X–H, so that a free H₂'s or HF's reads up to about 200i cm⁻¹. "}, "known_errors": ["Where 17 saddles from the same search were set against experiments, mostly for small molecules on silicon and metals, r²SCAN+rVV10's energy from the gas was off by 0.38 eV on average (70% of their mean size), and too low in 16. Against seven measured activation energies of eliminations from silanes, halodisilanes and germanes in the gas, r²SCAN+rVV10 with zero-point terms was off by 0.18 eV on average (8%), and missed our mark on the changes between like reactions (0.28 eV off, or about 100% of their mean size). On those molecules ωB97M-V (7%) and CCSD(T) (5%) met our marks. The highest step of one atom's removal didn't predict the measured activation energies of eight whole etches of Si and SiO₂, and missed our mark. Three of those, all by halogens or their atoms, had a stage for which no path to a stable product was found, and the other five were off by 0.8 eV on average (about 80%). These checks, and any counts of repeated searches, are from calculations in our DFT code, another code. The quickest 26 of 28 steps that were searched afresh in both codes had the same sort of outcome, though in one a search found only a part of the path. Their r²SCAN+rVV10 barriers and other energies differed by a mean 0.018 eV (under 2%), and by at most 0.05 eV but for two reaction energies (0.13 and 0.28 eV), whose searches probably found different products. The other 2 weren't compared.", "In a random 44 steps with a whole barrier, a harder search from another seed moved that by a mean 0.04 eV (3%), and lowered no highest saddle by over 0.05 eV, but in two it found only a barrier 0.3 or 0.5 eV (5 or 48%) higher. Of eight with a partial or stray path, it lowered one by 1.05 eV (75% of those barriers' mean). Of 11 with no barrier, it gave a saddle in one. ", "Energies are electronic ones, extrapolated to no smearing, with no zero-point, thermal or entropy terms and no spin–orbit coupling. They hold for this slab and coverage, and the slab's size wasn't varied for this case."], "doubts": ["The crystal's own narrow channels run straight through the slab, to its held back."], "reacting_bonds": {"mechanism_searched": "The reacting Si atom gains SH, and its N gains H. The learned potential found no product in which those two stay apart, so they may keep a dative bond (···).", "site_and_mechanism": "directly", "bonds_to_form": ["Si85–S158", "N99–H159"], "bonds_to_break": ["S158–H159"], "bonds_free_to_break_or_stay": ["Si85–N99"]}, "outcome": "Two saddles were found on the path.", "values": [{"quantity": "barrier", "definition": "The energy of saddle 2 less that of the path's start. It's the path's largest rise from a minimum to a later saddle.", "eV": {"r²SCAN+rVV10": 1.34, "CCSD(T) on a cluster": 1.51, "HSE06-D3(BJ)": 1.34, "rev-vdW-DF2": 1.3, "RPBE": 1.64, "ωB97M-V on a cluster": 1.42}, "agreement": "The slab's 3 methods with dispersion span 0.04 eV, or 3% of r²SCAN+rVV10's value.", "zero_point_term_to_add_eV": {"r²SCAN+rVV10": 0.09}}, {"quantity": "saddle's energy from the gas", "definition": "The energy of saddle 2 less that of the reactants apart. It's negative where the saddle lies below the gas's level.", "eV": {"r²SCAN+rVV10": 1.03, "CCSD(T) on a cluster": 1.2, "HSE06-D3(BJ)": 1.01, "rev-vdW-DF2": 1.02, "RPBE": 1.65, "ωB97M-V on a cluster": 1.11}, "agreement": "The slab's 3 methods with dispersion agree on the sign, and span 0.02 eV, or 2% of r²SCAN+rVV10's value. RPBE, without dispersion, has the same sign as r²SCAN+rVV10.", "zero_point_term_to_add_eV": {"r²SCAN+rVV10": 0.13}}, {"quantity": "reverse barrier", "definition": "The energy of saddle 1 less that of intermediate 2. It's the largest such rise on the way back from the path's end.", "eV": {"r²SCAN+rVV10": 0.7, "CCSD(T) on a cluster": 0.78, "HSE06-D3(BJ)": 0.73, "rev-vdW-DF2": 0.69, "RPBE": 0.67, "ωB97M-V on a cluster": 0.82}, "agreement": "The slab's 3 methods with dispersion span 0.04 eV, or 6% of r²SCAN+rVV10's value.", "zero_point_term_to_add_eV": {"r²SCAN+rVV10": -0.06}}, {"quantity": "largest rise", "definition": "Each method's own largest rise from one state to a later one, between the reactants and the products, among the states that it calculated. In r²SCAN+rVV10 it's from the path's start to saddle 2.", "eV": {"r²SCAN+rVV10": 1.34, "CCSD(T) on a cluster": 1.51, "HSE06-D3(BJ)": 1.34, "rev-vdW-DF2": 1.3, "RPBE": 1.67, "ωB97M-V on a cluster": 1.42}, "agreement": "The slab's 3 methods with dispersion span 0.04 eV, or 3% of r²SCAN+rVV10's value.", "zero_point_term_to_add_eV": {"r²SCAN+rVV10": 0.09}}, {"quantity": "adsorption energy", "definition": "The energy of the path's start less that of the reactants apart. It's negative where the gas binds, before it reacts. Only places near the reacting sites were searched.", "eV": {"r²SCAN+rVV10": -0.31, "CCSD(T) on a cluster": -0.3, "HSE06-D3(BJ)": -0.33, "rev-vdW-DF2": -0.28, "RPBE": 0.01, "ωB97M-V on a cluster": -0.31}, "agreement": "The slab's 3 methods with dispersion agree on the sign, and span 0.05 eV, or 16% of r²SCAN+rVV10's value.", "zero_point_term_to_add_eV": {"r²SCAN+rVV10": 0.05}}, {"quantity": "reaction energy", "definition": "The energy of the path's end less that of the reactants apart. It's negative where the step releases energy. The product is the minimum in which this path ends, and may not be the lowest.", "eV": {"r²SCAN+rVV10": 0.97, "CCSD(T) on a cluster": 1.12, "HSE06-D3(BJ)": 0.95, "rev-vdW-DF2": 0.96, "RPBE": 1.67, "ωB97M-V on a cluster": 1.06}, "agreement": "The slab's 3 methods with dispersion agree on the sign, and span 0.02 eV, or 2% of r²SCAN+rVV10's value. RPBE, without dispersion, has the same sign as r²SCAN+rVV10.", "zero_point_term_to_add_eV": {"r²SCAN+rVV10": 0.16}}], "rate_constants": {"about": "log₁₀ of rates in s⁻¹ over one saddle at one site, by harmonic transition-state theory. Each takes its method's energies, and r²SCAN+rVV10's quantum vibrations of the atoms that the zero-point terms cover, with those under 50 cm⁻¹ raised to that. The spread is that of the methods with dispersion. It isn't the whole error, since tunnelling, other paths, anharmonic motion and the other atoms' entropy are left out. None is given where a barrier is too low for the theory, or from a molecule that the method binds by under 3kT. They haven't been checked against measurements, and aren't rates of growth or etching.", "tables": [{"of": "From the gas over saddle 2. It's for a free site and an ideal gas at 1 Torr, and holds while adsorbed molecules mostly desorb again. None is given where they would mostly fill the site.", "rates": [{"celsius": 25, "log10_per_second": {"r²SCAN+rVV10": -17.9, "CCSD(T) on a cluster": -20.9, "HSE06-D3(BJ)": -17.6, "rev-vdW-DF2": -17.8, "RPBE": -28.5, "ωB97M-V on a cluster": -19.4}, "spread_in_decades": 3.3}, {"celsius": 250, "log10_per_second": {"r²SCAN+rVV10": -9.6, "CCSD(T) on a cluster": -11.3, "HSE06-D3(BJ)": -9.4, "rev-vdW-DF2": -9.6, "RPBE": -15.6, "ωB97M-V on a cluster": -10.4}, "spread_in_decades": 1.9}, {"celsius": 600, "log10_per_second": {"r²SCAN+rVV10": -5.1, "CCSD(T) on a cluster": -6.1, "HSE06-D3(BJ)": -5.0, "rev-vdW-DF2": -5.0, "RPBE": -8.7, "ωB97M-V on a cluster": -5.6}, "spread_in_decades": 1.1}]}, {"of": "From the path's start over saddle 2. The molecule can desorb instead, so this doesn't rank gases by how readily they react.", "rates": [{"celsius": 25, "log10_per_second": {"r²SCAN+rVV10": -12.8, "CCSD(T) on a cluster": -15.7, "HSE06-D3(BJ)": -12.8, "rev-vdW-DF2": -12.2, "RPBE": null, "ωB97M-V on a cluster": -14.2}, "spread_in_decades": 3.5}, {"celsius": 250, "log10_per_second": {"r²SCAN+rVV10": -2.7, "CCSD(T) on a cluster": -4.4, "HSE06-D3(BJ)": -2.8, "rev-vdW-DF2": -2.4, "RPBE": null, "ωB97M-V on a cluster": -3.5}, "spread_in_decades": 2.0}, {"celsius": 600, "log10_per_second": {"r²SCAN+rVV10": 2.6, "CCSD(T) on a cluster": 1.6, "HSE06-D3(BJ)": 2.5, "rev-vdW-DF2": 2.8, "RPBE": null, "ωB97M-V on a cluster": 2.1}, "spread_in_decades": 1.2}]}, {"of": "Backwards from intermediate 2 over saddle 1.", "rates": [{"celsius": 25, "log10_per_second": {"r²SCAN+rVV10": 1.8, "CCSD(T) on a cluster": 0.3, "HSE06-D3(BJ)": 1.3, "rev-vdW-DF2": 1.9, "RPBE": 2.2, "ωB97M-V on a cluster": -0.3}, "spread_in_decades": 2.2}, {"celsius": 250, "log10_per_second": {"r²SCAN+rVV10": 6.6, "CCSD(T) on a cluster": 5.7, "HSE06-D3(BJ)": 6.3, "rev-vdW-DF2": 6.6, "RPBE": 6.8, "ωB97M-V on a cluster": 5.4}, "spread_in_decades": 1.2}, {"celsius": 600, "log10_per_second": {"r²SCAN+rVV10": 9.2, "CCSD(T) on a cluster": 8.7, "HSE06-D3(BJ)": 9.0, "rev-vdW-DF2": 9.2, "RPBE": 9.3, "ωB97M-V on a cluster": 8.5}, "spread_in_decades": 0.7}]}]}, "notes": ["Where two minima follow each other on the path, the saddle between them wasn't located. They can differ in conformation or in bonding.", "A separate search over sites and conformers found no product of this equation alone that lies more than 0.05 eV below this path's."], "states": {"about": "All of these are r²SCAN+rVV10's, unless a key names another method. An atom's number is its place in the cell, and a bonded neighbour is any atom within about 1.3 times the sum of the covalent radii, which at a saddle can be a mere contact. Energies count from the surface before the step, with any arriving gas far away. An imaginary wavenumber is from DFT's curvature along a direction that the optimiser's model gave, so its size is roughly a lower limit. Stiff vibrations are the harmonic ones above 1300 cm⁻¹, of the atoms around the reacting bonds alone. A slab's gap and edges are those of the whole thin slab at its k-points, surface states and underside included, so they aren't the material's own. Where a molecule has no bound empty level, its LUMO is a state of its box. The dipole is the whole cell's, and is positive where its positive end is on top. Bader's charges are from VASP's smooth valence density, in basins that critic2 found, and in tests lay up to 0.23 e from those of our DFT code (about 6% of Si's, and 10% of H's). ", "in_order": [{"state": "the surface before the step", "is": "a minimum", "lengths_Å": {"Si85–N99": 1.7}, "stiff_vibrations_per_cm": [3376], "bonded_neighbours_Å": {"Si85": "F157 1.61, N99 1.70, N94 1.71, N79 1.72", "N99": "H132 1.02, Si85 1.70, Si72 1.72"}, "bader_charges_e": {"Si85": 3.15, "N99": -2.02}, "gap_eV": {"r²SCAN+rVV10": 3.86, "HSE06-D3(BJ)": 4.3}, "band_edges_from_the_vacuum_eV": {"r²SCAN+rVV10": {"highest_filled": -4.42, "lowest_empty": -0.56}, "HSE06-D3(BJ)": {"highest_filled": -5.05, "lowest_empty": -0.74}}, "dipole_e_Å": 0.6, "angles_deg": {"Si85–N99–Si72": 126}}, {"state": "the arriving gas", "is": "a molecule of H₂S", "lengths_Å": {"S158–H159": 1.34}, "stiff_vibrations_per_cm": [2692, 2705], "bonded_neighbours_Å": {"S158": "H159 1.34, H160 1.34", "H159": "S158 1.34"}, "bader_charges_e": {"S158": 0.12, "H159": -0.06}, "homo_lumo_gap_eV": {"r²SCAN+rVV10": 6.15, "HSE06-D3(BJ)": 6.45}}, {"state": "the path's start", "is": "a minimum", "energy_eV": -0.31, "lengths_Å": {"Si85–S158": 4.28, "N99–H159": 3.21, "S158–H159": 1.35, "Si85–N99": 1.7}, "stiff_vibrations_per_cm": [2630, 2658, 3396], "bonded_neighbours_Å": {"Si85": "F157 1.62, N99 1.70, N94 1.71, N79 1.71", "N99": "H132 1.02, Si85 1.70, Si72 1.72", "S158": "H160 1.34, H159 1.35", "H159": "S158 1.35"}, "bader_charges_e": {"Si85": 3.14, "N99": -2.01, "S158": 0.04, "H159": -0.04, "sum over the atoms from the gas": 0.0}, "gap_eV": {"r²SCAN+rVV10": 3.9, "HSE06-D3(BJ)": 4.41}, "dipole_e_Å": 0.33}, {"state": "saddle 1", "is": "a saddle", "energy_eV": 0.88, "lengths_Å": {"Si85–S158": 3.56, "N99–H159": 1.19, "S158–H159": 1.91, "Si85–N99": 1.79}, "angles_deg": {"H159–S158–Si85": 35, "N99–Si85–S158": 58, "S158–H159–N99": 152, "Si85–N99–H159": 98}, "imaginary_wavenumber_per_cm": 631, "stiff_vibrations_per_cm": [1437, 1767, 2709, 2996], "bonded_neighbours_Å": {"Si85": "F157 1.59, N94 1.69, N79 1.70, N99 1.79", "N99": "H132 1.05, H159 1.19, Si85 1.79, Si72 1.83", "S158": "H160 1.34", "H159": "N99 1.19"}, "bader_charges_e": {"Si85": 3.14, "N99": -1.88, "S158": -0.53, "H159": 0.45, "sum over the atoms from the gas": -0.17}, "gap_eV": {"r²SCAN+rVV10": 3.82, "HSE06-D3(BJ)": 4.25}, "dipole_e_Å": -0.22}, {"state": "intermediate 1", "is": "a minimum", "energy_eV": 0.71, "lengths_Å": {"Si85–S158": 3.78, "N99–H159": 1.03, "S158–H159": 3.28, "Si85–N99": 1.81}}, {"state": "intermediate 2", "is": "a minimum", "energy_eV": 0.18, "lengths_Å": {"Si85–S158": 5.02, "N99–H159": 1.15, "S158–H159": 3.37, "Si85–N99": 1.78}, "stiff_vibrations_per_cm": [1534, 1742, 2655, 3069], "bonded_neighbours_Å": {"Si85": "F157 1.59, N94 1.69, N79 1.70, N99 1.78", "N99": "H132 1.04, H159 1.15, Si85 1.78, Si72 1.81", "S158": "H160 1.34", "H159": "N99 1.15"}, "bader_charges_e": {"Si85": 3.14, "N99": -1.9, "S158": -0.61, "H159": 0.53, "sum over the atoms from the gas": -0.22}, "gap_eV": {"r²SCAN+rVV10": 3.68, "HSE06-D3(BJ)": 4.05}, "dipole_e_Å": -0.31}, {"state": "saddle 2", "is": "a saddle", "energy_eV": 1.03, "lengths_Å": {"Si85–S158": 2.82, "N99–H159": 1.05, "S158–H159": 2.58, "Si85–N99": 1.84}, "angles_deg": {"H159–S158–Si85": 53, "N99–Si85–S158": 75, "S158–H159–N99": 99, "Si85–N99–H159": 111}, "stiff_vibrations_per_cm": [1603, 2695, 2893, 2974], "bonded_neighbours_Å": {"Si85": "F157 1.62, N94 1.71, N79 1.77, N99 1.84", "N99": "H132 1.05, H159 1.05, Si72 1.80, Si85 1.84", "S158": "H160 1.34", "H159": "N99 1.05"}, "bader_charges_e": {"Si85": 3.08, "N99": -1.87, "S158": -0.59, "H159": 0.52, "sum over the atoms from the gas": -0.19}, "gap_eV": {"r²SCAN+rVV10": 3.63, "HSE06-D3(BJ)": 4.07}, "dipole_e_Å": -0.05}, {"state": "the path's end", "is": "a minimum", "energy_eV": 0.97, "lengths_Å": {"Si85–S158": 2.4, "N99–H159": 1.05, "S158–H159": 2.46, "Si85–N99": 1.89}, "stiff_vibrations_per_cm": [1620, 2699, 2929, 3018], "bonded_neighbours_Å": {"Si85": "F157 1.66, N94 1.73, N79 1.81, N99 1.89, S158 2.40", "N99": "H132 1.04, H159 1.05, Si72 1.78, Si85 1.89", "S158": "H160 1.34, Si85 2.40", "H159": "N99 1.05"}, "bader_charges_e": {"Si85": 3.05, "N99": -1.84, "S158": -0.6, "H159": 0.51, "sum over the atoms from the gas": -0.17}, "gap_eV": {"r²SCAN+rVV10": 3.9, "HSE06-D3(BJ)": 4.41}, "dipole_e_Å": 0.35}]}, "structures": {"about": "Positions in Å of the reacting groups and the atoms that hold them, with the vacuum along +z. The minima and saddles are r²SCAN+rVV10's. The slab is periodic in its plane, so two bonded atoms may be printed a cell apart.", "the path's start": "Si72 -1.16 2.40 11.56; N79 1.97 1.39 11.53; Si85 1.54 2.24 12.96; N94 2.19 3.81 13.17; N99 -0.14 2.40 12.95; H132 -0.48 3.09 13.62; F157 2.03 1.41 14.26; S158 0.12 2.51 16.99; H159 -0.48 3.24 16.03; H160 0.96 1.96 16.10", "saddle 1": "Si72 -1.18 2.38 11.58; N79 1.97 1.39 11.52; Si85 1.65 2.25 12.95; N94 2.21 3.83 13.13; N99 -0.13 2.42 13.07; H132 -0.29 3.39 13.43; F157 2.20 1.36 14.15; S158 -0.04 2.19 16.07; H159 -0.26 2.03 14.19; H160 1.02 1.39 16.20", "saddle 2": "Si72 -1.20 2.41 11.50; N79 1.92 1.39 11.58; Si85 1.63 2.16 13.14; N94 2.20 3.77 13.14; N99 -0.19 2.40 12.99; H132 -0.36 3.30 13.50; F157 2.61 1.23 14.03; S158 0.64 2.15 15.79; H159 -0.71 1.75 13.62; H160 1.75 1.68 16.36", "the path's end": "Si72 -1.20 2.42 11.49; N79 1.90 1.38 11.62; Si85 1.64 2.11 13.24; N94 2.21 3.74 13.17; N99 -0.21 2.43 12.97; H132 -0.38 3.33 13.47; F157 2.85 1.22 13.93; S158 0.81 1.89 15.49; H159 -0.76 1.79 13.59; H160 1.95 1.49 16.06"}, "run_times": ["search for the lowest product with the learned potential PET-MAD and D3(BJ), 2 runs (160 atoms): 474 to 668 s each on 16 vCPUs (AMD EPYC).", "search for the step's paths with the learned potential PET-MAD and D3(BJ) (160 atoms): 3,781 s on 16 vCPUs (AMD EPYC).", "starts for a second search with the learned potential PET-MAD and D3(BJ) (160 atoms): 423 s on 8 vCPUs (AMD EPYC).", "searches for saddles and their ends with a learned potential, and not DFT (160 atoms): 63 s on one shared H100.", "single points on a second search's paths with the learned potential PET-MAD and D3(BJ) (160 atoms): 105 s on 4 vCPUs (AMD EPYC).", "first guesses at the step's saddles with the learned potential PET-MAD and D3(BJ) (160 atoms): 432 s on 16 vCPUs (AMD EPYC).", "relaxations with a learned potential, and not DFT (160 atoms): 37 s on one shared H100.", "checks of the proposed structures with the learned potential PET-MAD and D3(BJ) (160 atoms): 38 s on 8 vCPUs (AMD EPYC).", "single points of a molecule or a capped cluster in HSE06-D3(BJ), ωB97M-V, r²SCAN+rVV10, in a triple-zeta basis, in PySCF, 7 runs (3 to 17 atoms): 10 to 299 s each on 8 vCPUs (AMD EPYC, Intel Xeon).", "CCSD(T) of a molecule or a capped cluster in a triple-zeta basis, with MP2 in a quadruple-zeta one, in PySCF, 2 runs (3 to 14 atoms): 8 to 139 s each on 8 vCPUs (AMD EPYC, Intel Xeon).", "CCSD(T) of a molecule or a capped cluster in a triple-zeta basis, with MP2 in a quadruple-zeta one, in PySCF, 5 runs (17 atoms): 204 to 296 s each on 16 vCPUs (AMD EPYC)."]}